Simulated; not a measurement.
{"series": "Wet etching of Si(OH)₃–AsH₂, with 3 further water molecules", "what_changes": "the etchant", "about": "These values are gathered from the members' own records, and the series may have further members that aren't given here. A pair of members is compared in the methods that have both. The methods disagree on it if two put it in opposite orders, each by more than any stated margin, and it's otherwise too close to tell if one is within that margin. Signs are counted likewise. A percentage is null where the mean size is within the margin. Agreement between methods doesn't show that they're right.", "quantities": [{"quantity": "the free-energy barrier at 25 °C, in kJ/mol, as the largest rise from the separate reactants, their complex or an intermediate", "methods_and_checks": ["Each cluster is a free molecule, whose name gives the bond that breaks after a dash, or as atoms 1 and 2 of its SMILES, and one step's rate isn't a film's etch rate. The functionals' values are def2-TZVPD single points by PySCF 2.15.1, in SMD water unless another continuum is named, on B3LYP-D4's structures, which a learned potential proposed, and with B3LYP-D4's vibrations. Any CCSD(T) is Psi4 1.11's DLPNO, with MP2's correction to the basis limit and ωB97M-V's solvation. The separate reactants are the cluster alone, and the etchant with its waters, each at 1 mol/L but for water, which is pure. Every method's barrier is along the path whose top is the lowest found by ωB97M-V, though it may start from a minimum beside that path, and every method's highest free energy is on that same path, which needn't be the lowest by the other methods. These calculations missed their check against measurements. ωB97M-V's barriers are 13 kJ/mol (17%) off on average for molecules in water, and order 49 of 53 clearly different pairs rightly, but its differences are about as far off as the measured ones are large. Against films' etch rates it's 27 kJ/mol (30%) off for Si, Ge and their compounds, and 44 (54%) too low for metals' oxides. It orders only 24 of 35 clear pairs of films rightly, and wrongly makes nitride faster than silica in dilute HF, and Ge slower than Si in H₂O₂.", {"for": ["OH⁻"], "about": "Water's own path also runs in such a bath, so a barrier above water's doesn't mean that this etchant slows the step."}, {"for": ["H₂O₂, as an oxidant", "HO₂⁻, as an oxidant", "peracetic acid, as an oxidant"], "about": "In our oxidations by peroxides, ωB97M-V is on average 14 kJ/mol (about 12% of the barrier) above CCSD(T) at 100 highest saddles whose O–O is over 1.7 Å, by up to 49, but on average level with it at 292 shorter ones. So a barrier with a long O–O is probably too high, and its choice between two mechanisms with unlike O–O lengths is unreliable."}, {"for": ["H₂O₂, as an oxidant", "HO₂⁻, as an oxidant", "peracetic acid, as an oxidant"], "about": "The products' complex is the lowest oxidised form that was found, which may lie further steps beyond the last saddle."}], "members": [{"member": "water", "note": "Associative.", "ωB97M-V": 72.9, "PBE0-D3(BJ)": 73.9, "r²SCAN-D4": 68.5, "LC-ωPBE-D3(BJ)": 79.3, "ωB97M-V in C-PCM": 72.8}, {"member": "OH⁻", "note": "Associative.", "ωB97M-V": 54.9, "PBE0-D3(BJ)": 61.8, "r²SCAN-D4": 58.3, "LC-ωPBE-D3(BJ)": 57.4, "ωB97M-V in C-PCM": 57.3}, {"member": "HF", "note": "Associative.", "ωB97M-V": 58.5, "PBE0-D3(BJ)": 58.6, "r²SCAN-D4": 53.9, "LC-ωPBE-D3(BJ)": 65.3, "ωB97M-V in C-PCM": 64.3}, {"member": "F⁻", "note": "Associative.", "ωB97M-V": 38.8, "PBE0-D3(BJ)": 45.9, "r²SCAN-D4": 35.8, "LC-ωPBE-D3(BJ)": 48.2, "ωB97M-V in C-PCM": 34.7}, {"member": "HF₂⁻", "note": "Associative.", "ωB97M-V": 68.0, "PBE0-D3(BJ)": 71.2, "r²SCAN-D4": 65.7, "LC-ωPBE-D3(BJ)": 72.4, "ωB97M-V in C-PCM": 66.3}, {"member": "H₂O₂, as an oxidant", "note": "Oxidation in several steps.", "ωB97M-V": 96.6, "PBE0-D3(BJ)": 83.0, "r²SCAN-D4": 57.4, "LC-ωPBE-D3(BJ)": 110.3, "ωB97M-V in C-PCM": 91.6}, {"member": "HO₂⁻, as an oxidant", "note": "Oxidation in several steps.", "ωB97M-V": 40.5, "PBE0-D3(BJ)": 43.2, "r²SCAN-D4": 36.9, "LC-ωPBE-D3(BJ)": 60.4, "ωB97M-V in C-PCM": 41.3}, {"member": "peracetic acid, as an oxidant", "note": "Oxidation in several steps. Its record lists a doubt.", "ωB97M-V": 88.1, "PBE0-D3(BJ)": 66.4, "r²SCAN-D4": 39.8, "LC-ωPBE-D3(BJ)": 104.2, "ωB97M-V in C-PCM": 90.0}], "agreement": {"margin": 4.0, "all methods": {"on_each_member's_sign": {"agree": 8, "disagree": 0}, "on_each_pair's_order": {"agree": 12, "disagree": 7, "too_close_to_tell": 9}}, "PBE0-D3(BJ) against ωB97M-V": {"on_each_member's_sign": {"agree": 8, "disagree": 0}, "on_each_pair's_order": {"agree": 23, "disagree": 2, "too_close_to_tell": 3}, "mean_difference": -1.79, "mean_absolute_difference_as_percent_of_the_mean_size": 10.9, "mean_absolute_difference_in_changes_between_members_as_percent_of_their_mean_size": 44.6}, "r²SCAN-D4 against ωB97M-V": {"on_each_member's_sign": {"agree": 8, "disagree": 0}, "on_each_pair's_order": {"agree": 15, "disagree": 6, "too_close_to_tell": 7}, "mean_difference": -12.8, "mean_absolute_difference_as_percent_of_the_mean_size": 21.0, "mean_absolute_difference_in_changes_between_members_as_percent_of_their_mean_size": 78.2}, "LC-ωPBE-D3(BJ) against ωB97M-V": {"on_each_member's_sign": {"agree": 8, "disagree": 0}, "on_each_pair's_order": {"agree": 25, "disagree": 0, "too_close_to_tell": 3}, "mean_difference": 9.9, "mean_absolute_difference_as_percent_of_the_mean_size": 15.3, "mean_absolute_difference_in_changes_between_members_as_percent_of_their_mean_size": 29.0}, "ωB97M-V in C-PCM against ωB97M-V": {"on_each_member's_sign": {"agree": 8, "disagree": 0}, "on_each_pair's_order": {"agree": 24, "disagree": 0, "too_close_to_tell": 4}, "mean_difference": 0.0, "mean_absolute_difference_as_percent_of_the_mean_size": 4.2, "mean_absolute_difference_in_changes_between_members_as_percent_of_their_mean_size": 17.0}}}, {"quantity": "the path's highest free energy above the separate reactants at 25 °C, in kJ/mol", "methods_and_checks": ["Each cluster is a free molecule, whose name gives the bond that breaks after a dash, or as atoms 1 and 2 of its SMILES, and one step's rate isn't a film's etch rate. The functionals' values are def2-TZVPD single points by PySCF 2.15.1, in SMD water unless another continuum is named, on B3LYP-D4's structures, which a learned potential proposed, and with B3LYP-D4's vibrations. Any CCSD(T) is Psi4 1.11's DLPNO, with MP2's correction to the basis limit and ωB97M-V's solvation. The separate reactants are the cluster alone, and the etchant with its waters, each at 1 mol/L but for water, which is pure. Every method's barrier is along the path whose top is the lowest found by ωB97M-V, though it may start from a minimum beside that path, and every method's highest free energy is on that same path, which needn't be the lowest by the other methods. These calculations missed their check against measurements. ωB97M-V's barriers are 13 kJ/mol (17%) off on average for molecules in water, and order 49 of 53 clearly different pairs rightly, but its differences are about as far off as the measured ones are large. Against films' etch rates it's 27 kJ/mol (30%) off for Si, Ge and their compounds, and 44 (54%) too low for metals' oxides. It orders only 24 of 35 clear pairs of films rightly, and wrongly makes nitride faster than silica in dilute HF, and Ge slower than Si in H₂O₂.", {"for": ["OH⁻"], "about": "Water's own path also runs in such a bath, so a barrier above water's doesn't mean that this etchant slows the step."}, {"for": ["H₂O₂, as an oxidant", "HO₂⁻, as an oxidant", "peracetic acid, as an oxidant"], "about": "In our oxidations by peroxides, ωB97M-V is on average 14 kJ/mol (about 12% of the barrier) above CCSD(T) at 100 highest saddles whose O–O is over 1.7 Å, by up to 49, but on average level with it at 292 shorter ones. So a barrier with a long O–O is probably too high, and its choice between two mechanisms with unlike O–O lengths is unreliable."}, {"for": ["H₂O₂, as an oxidant", "HO₂⁻, as an oxidant", "peracetic acid, as an oxidant"], "about": "The products' complex is the lowest oxidised form that was found, which may lie further steps beyond the last saddle."}], "members": [{"member": "water", "ωB97M-V": 72.9, "PBE0-D3(BJ)": 73.9, "r²SCAN-D4": 68.5, "LC-ωPBE-D3(BJ)": 79.3, "ωB97M-V in C-PCM": 72.8}, {"member": "OH⁻", "ωB97M-V": 42.0, "PBE0-D3(BJ)": 45.9, "r²SCAN-D4": 39.0, "LC-ωPBE-D3(BJ)": 47.9, "ωB97M-V in C-PCM": 34.5}, {"member": "HF", "ωB97M-V": 58.5, "PBE0-D3(BJ)": 58.6, "r²SCAN-D4": 53.9, "LC-ωPBE-D3(BJ)": 65.3, "ωB97M-V in C-PCM": 64.3}, {"member": "F⁻", "ωB97M-V": 38.8, "PBE0-D3(BJ)": 45.9, "r²SCAN-D4": 35.8, "LC-ωPBE-D3(BJ)": 48.2, "ωB97M-V in C-PCM": 34.7}, {"member": "HF₂⁻", "ωB97M-V": 68.0, "PBE0-D3(BJ)": 71.2, "r²SCAN-D4": 65.7, "LC-ωPBE-D3(BJ)": 72.4, "ωB97M-V in C-PCM": 66.3}, {"member": "H₂O₂, as an oxidant", "ωB97M-V": 96.6, "PBE0-D3(BJ)": 83.0, "r²SCAN-D4": 57.4, "LC-ωPBE-D3(BJ)": 110.3, "ωB97M-V in C-PCM": 91.6}, {"member": "HO₂⁻, as an oxidant", "ωB97M-V": 37.6, "PBE0-D3(BJ)": 35.7, "r²SCAN-D4": 27.0, "LC-ωPBE-D3(BJ)": 59.3, "ωB97M-V in C-PCM": 29.1}, {"member": "peracetic acid, as an oxidant", "ωB97M-V": 88.1, "PBE0-D3(BJ)": 66.4, "r²SCAN-D4": 39.8, "LC-ωPBE-D3(BJ)": 104.2, "ωB97M-V in C-PCM": 90.0}], "agreement": {"margin": 4.0, "all methods": {"on_each_member's_sign": {"agree": 8, "disagree": 0}, "on_each_pair's_order": {"agree": 14, "disagree": 7, "too_close_to_tell": 7}}, "PBE0-D3(BJ) against ωB97M-V": {"on_each_member's_sign": {"agree": 8, "disagree": 0}, "on_each_pair's_order": {"agree": 23, "disagree": 2, "too_close_to_tell": 3}, "mean_difference": -2.74, "mean_absolute_difference_as_percent_of_the_mean_size": 10.4, "mean_absolute_difference_in_changes_between_members_as_percent_of_their_mean_size": 40.1}, "r²SCAN-D4 against ωB97M-V": {"on_each_member's_sign": {"agree": 8, "disagree": 0}, "on_each_pair's_order": {"agree": 17, "disagree": 5, "too_close_to_tell": 6}, "mean_difference": -14.4, "mean_absolute_difference_as_percent_of_the_mean_size": 23.0, "mean_absolute_difference_in_changes_between_members_as_percent_of_their_mean_size": 69.1}, "LC-ωPBE-D3(BJ) against ωB97M-V": {"on_each_member's_sign": {"agree": 8, "disagree": 0}, "on_each_pair's_order": {"agree": 25, "disagree": 1, "too_close_to_tell": 2}, "mean_difference": 10.6, "mean_absolute_difference_as_percent_of_the_mean_size": 16.8, "mean_absolute_difference_in_changes_between_members_as_percent_of_their_mean_size": 25.8}, "ωB97M-V in C-PCM against ωB97M-V": {"on_each_member's_sign": {"agree": 8, "disagree": 0}, "on_each_pair's_order": {"agree": 24, "disagree": 0, "too_close_to_tell": 4}, "mean_difference": -2.4, "mean_absolute_difference_as_percent_of_the_mean_size": 6.9, "mean_absolute_difference_in_changes_between_members_as_percent_of_their_mean_size": 21.6}}}, {"quantity": "the free energy of the whole reaction with the neutral reagent, between separate molecules with no explicit water at 25 °C, in kJ/mol", "methods_and_checks": ["Each cluster is a free molecule, whose name gives the bond that breaks after a dash, or as atoms 1 and 2 of its SMILES, and one step's rate isn't a film's etch rate. The functionals' values are def2-TZVPD single points by PySCF 2.15.1, in SMD water unless another continuum is named, on B3LYP-D4's structures, which a learned potential proposed, and with B3LYP-D4's vibrations. Any CCSD(T) is Psi4 1.11's DLPNO, with MP2's correction to the basis limit and ωB97M-V's solvation. The separate reactants are the cluster alone, and the etchant with its waters, each at 1 mol/L but for water, which is pure.", "Against eight measured equilibria, ωB97M-V's net reactions are 28 kJ/mol (109%) too favourable for the four in which HF replaces a borate's OH, and 6 (47%) off on average for the rest.", {"for": ["HF"], "about": "Against the NBS tables (Wagman et al., J. Phys. Chem. Ref. Data 11, Suppl. 2, 1982), ωB97M-V in SMD hydrates a lone HF 14 kJ/mol (43%) too weakly, and a water 4 kJ/mol (16%) too strongly, which by itself makes the side with HF too high."}], "members": [{"member": "water", "ωB97M-V": -92.3, "PBE0-D3(BJ)": -78.5, "r²SCAN-D4": -89.9, "LC-ωPBE-D3(BJ)": -84.3, "CCSD(T)": -90.2, "ωB97M-V in C-PCM": -97.0}, {"member": "HF", "ωB97M-V": -126.4, "PBE0-D3(BJ)": -111.3, "r²SCAN-D4": -126.1, "LC-ωPBE-D3(BJ)": -117.4, "CCSD(T)": -125.3, "ωB97M-V in C-PCM": -128.8}, {"member": "H₂O₂, as an oxidant", "ωB97M-V": -398.2, "PBE0-D3(BJ)": -377.6, "r²SCAN-D4": -385.4, "LC-ωPBE-D3(BJ)": -389.8, "CCSD(T)": -403.2, "ωB97M-V in C-PCM": -389.8}, {"member": "peracetic acid, as an oxidant", "ωB97M-V": -401.5, "PBE0-D3(BJ)": -378.6, "r²SCAN-D4": -379.3, "LC-ωPBE-D3(BJ)": -394.2, "CCSD(T)": -403.8, "ωB97M-V in C-PCM": -391.2}], "agreement": {"margin": 4.0, "all methods": {"on_each_member's_sign": {"agree": 4, "disagree": 0}, "on_each_pair's_order": {"agree": 5, "disagree": 1}}, "PBE0-D3(BJ) against ωB97M-V": {"on_each_member's_sign": {"agree": 4, "disagree": 0}, "on_each_pair's_order": {"agree": 5, "disagree": 0, "too_close_to_tell": 1}, "mean_difference": 18.1, "mean_absolute_difference_as_percent_of_the_mean_size": 7.1, "mean_absolute_difference_in_changes_between_members_as_percent_of_their_mean_size": 2.7}, "r²SCAN-D4 against ωB97M-V": {"on_each_member's_sign": {"agree": 4, "disagree": 0}, "on_each_pair's_order": {"agree": 5, "disagree": 0, "too_close_to_tell": 1}, "mean_difference": 9.43, "mean_absolute_difference_as_percent_of_the_mean_size": 3.7, "mean_absolute_difference_in_changes_between_members_as_percent_of_their_mean_size": 6.3}, "LC-ωPBE-D3(BJ) against ωB97M-V": {"on_each_member's_sign": {"agree": 4, "disagree": 0}, "on_each_pair's_order": {"agree": 5, "disagree": 0, "too_close_to_tell": 1}, "mean_difference": 8.17, "mean_absolute_difference_as_percent_of_the_mean_size": 3.2, "mean_absolute_difference_in_changes_between_members_as_percent_of_their_mean_size": 0.5}, "CCSD(T) against ωB97M-V": {"on_each_member's_sign": {"agree": 4, "disagree": 0}, "on_each_pair's_order": {"agree": 5, "disagree": 0, "too_close_to_tell": 1}, "mean_difference": -1.03, "mean_absolute_difference_as_percent_of_the_mean_size": 1.0, "mean_absolute_difference_in_changes_between_members_as_percent_of_their_mean_size": 2.1}, "ωB97M-V in C-PCM against ωB97M-V": {"on_each_member's_sign": {"agree": 4, "disagree": 0}, "on_each_pair's_order": {"agree": 5, "disagree": 0, "too_close_to_tell": 1}, "mean_difference": 2.9, "mean_absolute_difference_as_percent_of_the_mean_size": 2.5, "mean_absolute_difference_in_changes_between_members_as_percent_of_their_mean_size": 4.7}}}]}